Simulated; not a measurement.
{"formula": "Ba2NF", "space_group": "R-3m", "property": "phonon spectrum", "method": {"name": "harmonic phonons by finite displacements in r²SCAN", "program": "The DFT code for the forces and phonopy 4.13 for the interpolation, with our own scripts for the force constants and sums", "known_error": "In our tests of r²SCAN on insulators without moments, the highest optical frequency at Γ, without any longitudinal shift, was typically 1.3% from the measured one (91 crystals) and the entropy at 298 K 1.2% (62), with nine in ten within about 6 and 4%, but one soft polar mode was 30% too low."}, "notes": ["The force constants are from frozen waves at 8 distinct wavevectors, on a superlattice that is at least 15 Å across.", "The LO–TO splitting is from Born charges and ε∞ found by perturbation theory with r²SCAN.", "The optical frequencies at Γ are without the shift of the longitudinal modes.", "The sums over the modes are given whether or not the crystal survives to each temperature, and leave out anharmonicity and thermal expansion.", "An instability between the calculated wavevectors could be missed, as could a weak one to a uniform strain.", "The Debye temperature is that of a Debye spectrum with the same mean frequency, and can lie far from the usual one, which rests on the sound waves.", "The dispersion's lines are in the reciprocal axes of the conventional cell, and run from Γ up to the wave that doubles the primitive cell. A point with * is interpolated, which is least sure for the lowest branches, and can make a real mode imaginary. At ζ = 0 the longitudinal modes have their shift for that direction.", "Wavevectors q are in the reciprocal axes of the conventional cell.", "The remaining notes are on the crystal's structure and ground state.", "The gap in r²SCAN is typically 20 to 30% too narrow, by our tests."], "caution": "The crystal's structure or ground state is in some doubt; see the notes after the results.", "values": {"has_imaginary_modes": false, "highest_frequency_cm-1": 436, "optical_frequencies_at_gamma_cm-1": [53, 53, 62, 62, 122, 153, 177, 177, 391], "highest_longitudinal_frequency_at_gamma_cm-1": 436, "frequencies_at_zone_boundary_cm-1": {"q = (0, 0, 3/2)": [23, 23, 60, 60, 67, 120, 120, 131, 143, 143, 248, 436], "q = (0, 1/2, 1)": [56, 70, 74, 76, 82, 105, 111, 143, 148, 177, 180, 390], "q = (1/2, 0, 1/2)": [61, 74, 88, 94, 119, 124, 131, 149, 150, 163, 167, 375]}, "dispersion_cm-1": {"(ζ, 0, 0)": {"ζ = 0": [0, 0, 0, 53, 62, 62, 122, 150, 153, 177, 390, 397], "ζ = 3/8*": [55, 65, 74, 99, 113, 122, 128, 135, 149, 154, 220, 387], "ζ = 3/4": [45, 45, 67, 83, 89, 99, 117, 128, 134, 167, 328, 357], "ζ = 9/8*": [29, 42, 52, 64, 81, 111, 118, 135, 146, 150, 303, 409], "ζ = 3/2": [56, 70, 74, 76, 82, 105, 111, 143, 148, 177, 180, 390]}, "(ζ, ζ, 0)": {"ζ = 0": [0, 0, 0, 53, 62, 62, 122, 150, 153, 177, 390, 397], "ζ = 1/6*": [45, 53, 74, 95, 96, 116, 125, 132, 140, 159, 301, 380], "ζ = 1/4": [62, 79, 88, 106, 110, 116, 122, 126, 134, 170, 256, 351], "ζ = 1/3*": [72, 81, 86, 113, 117, 123, 128, 129, 148, 150, 301, 302], "ζ = 1/2": [56, 70, 74, 76, 82, 105, 111, 143, 148, 177, 180, 390]}, "(0, 0, ζ)": {"ζ = 0": [0, 0, 0, 53, 53, 62, 62, 153, 177, 177, 245, 436], "ζ = 3/8*": [12, 12, 23, 60, 60, 64, 64, 150, 174, 174, 245, 436], "ζ = 3/4*": [18, 18, 44, 61, 61, 83, 83, 143, 166, 166, 246, 436], "ζ = 9/8*": [22, 22, 60, 60, 60, 106, 106, 135, 154, 154, 247, 436], "ζ = 3/2": [23, 23, 60, 60, 67, 120, 120, 131, 143, 143, 248, 436]}}, "density_of_states": {"bin_width_cm-1": 25, "percent_of_modes": [1, 5, 16, 14, 18, 21, 8, 1, 1, 1, 2, 1, 1, 2, 4, 3, 0, 0]}, "mean_frequency_cm-1": 141, "mean_frequency_by_element_cm-1": {"Ba": 90, "N": 247, "F": 138}, "debye_temperature_of_the_mean_frequency_K": 271, "widest_gap_cm-1": 0, "zero_point_energy_meV_per_atom": 26.2, "vibrational_free_energy_meV_per_atom": {"50 K": 25, "100 K": 19, "200 K": -5, "298 K": -41, "600 K": -194, "1000 K": -456}, "vibrational_entropy_J_per_K_mol_atoms": {"50 K": 6.0, "100 K": 16.0, "200 K": 30.2, "298 K": 39.4, "600 K": 56.4, "1000 K": 69.0}, "isochoric_heat_capacity_J_per_K_mol_atoms": {"50 K": 10.6, "100 K": 18.0, "200 K": 22.4, "298 K": 23.7, "600 K": 24.6, "1000 K": 24.8}, "isochoric_specific_heat_at_298_K_J_per_g_K": 0.308, "mean_on_site_force_constant_N_per_m": {"Ba": 78, "N": 59, "F": 24}, "rms_displacement_along_one_axis_at_298_K_Å": {"Ba": 0.109, "N": 0.137, "F": 0.159}, "rms_displacement_along_one_axis_at_0_K_Å": {"Ba": 0.041, "N": 0.078, "F": 0.083}, "rms_displacement_by_axis_at_298_K_Å": {"Ba": {"c": 0.105, "perpendicular to c": 0.111}, "N": {"c": 0.148, "perpendicular to c": 0.131}, "F": {"c": 0.144, "perpendicular to c": 0.166}}}, "structure": {"cell": {"a": 3.995, "c": 19.917}, "sites": [["Ba", "6c", 0, 0, 0.2578], ["N", "3a", 0, 0, 0], ["F", "3b", 0, 0, 0.5]], "relaxed_in": "r²SCAN", "starting_structure": "a calculated one from the Materials Project"}, "ground_state": {"method": "r²SCAN", "program": "dft", "energy_above_hull_meV_per_atom": 0, "magnetic_order": "none"}, "notes_on_the_results": {"notes": ["The zone's boundary is listed only where a wave doubles the cell. The softest mode there has 100% of its kinetic energy on Ba, and moves the atoms mostly perpendicular to c. Ba moves furthest.", "The spectrum has no gap wider than 6 cm⁻¹.", "The remaining notes are on the crystal's structure and ground state.", "Learned potentials relaxed some other structures of this formula and put them higher, and DFT didn't calculate them, so one may still be lower."]}, "run_times": {"this_property": ["r²SCAN single point, 19 runs: from 6 s (4 atoms, 256 k-points) to 20 s (8 atoms, 128 k-points) on 4 vCPUs (AMD EPYC), summing to 4.6 min.", "r²SCAN single point, 15 runs (16 atoms, 64 k-points): 8 to 15 s each on 16 vCPUs (AMD EPYC), summing to 3.0 min.", "r²SCAN DFPT permittivity and Born charges with their ground state (4 atoms, 256 k-points, further k-points of its own for the field's response): 17 s on 4 vCPUs (AMD EPYC).", "phonopy, phonon spectrum and thermal properties from given force constants (4 atoms): 2 s on 4 vCPUs (AMD EPYC).", "phonopy, phonon density of states from given force constants (4 atoms): 1 s on 4 vCPUs (AMD EPYC).", "phonopy, phonon dispersion from given force constants (4 atoms): 1 s on 4 vCPUs (AMD EPYC).", "Together these used 67 vCPU-minutes."]}}